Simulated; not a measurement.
{"formula": "Sr2CuTeO6", "space_group": "I4/m", "property": "Raman spectrum", "method": {"name": "harmonic modes at Γ, from force constants by displacements in r²SCAN, and Raman tensors by perturbation theory in PBEsol, with Placzek's formula for a powder's areas at 532 nm and 300 K, off resonance", "program": "The DFT code, with our own scripts for the modes, their symmetries and their areas", "known_error": "In our tests on 11 magnets with a gap, ten of them with a U, half of 62 measured Raman lines were met within 1.2%, and nine in ten within 3.8%."}, "notes": ["Strongest means of largest area. Widths aren't calculated, and a narrow line may stand taller.", "At third order the DFT code takes a magnet only in a GGA without a U, whose gap is usually far too narrow, and the response may then be several times too large. So the lines' areas, the permittivity and any longitudinal frequency are unsettled, and nothing that rests on them counts as a value.", "Only a few kinds of bond are examined in naming a mode's motion, so it may also stretch others.", "The magnetic order has less symmetry than the atoms, and the modes are averaged over its domains, so any splitting that it causes is left out.", "Scattering by magnons is left out.", "The values leave out spin–orbit coupling.", "The remaining notes are on the crystal's structure and ground state.", "r²SCAN can choose the wrong magnetic order, or give one to a crystal that really has none."], "caution": "Some of these results are doubtful; see the notes after them.", "values": {"lines_allowed_by_symmetry": 9, "strongest_line_cm-1": null, "strongest_line_percent_of_area": null, "strongest_line_efficiency_1e-9_per_cm_per_sr": null, "total_efficiency_1e-9_per_cm_per_sr": null, "lines": [{"frequency_cm-1": 89, "symmetry": "Eg", "area_percent_of_strongest": null, "kinetic_energy_and_motion": "O 99%"}, {"frequency_cm-1": 132, "symmetry": "Bg", "area_percent_of_strongest": null, "kinetic_energy_and_motion": "Sr 100%"}, {"frequency_cm-1": 148, "symmetry": "Eg", "area_percent_of_strongest": null, "kinetic_energy_and_motion": "Sr 99%"}, {"frequency_cm-1": 229, "symmetry": "Ag", "area_percent_of_strongest": null, "kinetic_energy_and_motion": "O 100%"}, {"frequency_cm-1": 401, "symmetry": "Eg", "area_percent_of_strongest": null, "kinetic_energy_and_motion": "O 100%"}, {"frequency_cm-1": 428, "symmetry": "Bg", "area_percent_of_strongest": null, "kinetic_energy_and_motion": "O 100%"}, {"frequency_cm-1": 548, "symmetry": "Bg", "area_percent_of_strongest": null, "kinetic_energy_and_motion": "O 100%; stretches Te–O and Cu–O"}, {"frequency_cm-1": 579, "symmetry": "Ag", "area_percent_of_strongest": null, "kinetic_energy_and_motion": "O 100%; stretches Te–O"}, {"frequency_cm-1": 711, "symmetry": "Ag", "area_percent_of_strongest": null, "kinetic_energy_and_motion": "O 100%; stretches Te–O and Cu–O"}], "optical_modes_by_where_symmetry_allows_them": {"Raman": "3Ag + 3Bg + 3Eg", "infrared": "4Au + 5Eu", "neither Raman nor infrared": "Bu"}, "mean_electronic_permittivity_in_PBEsol": null}, "structure": {"cell": {"a": 5.415, "c": 8.564}, "sites": [["Sr", "4d", 0, 0.5, 0.25], ["Cu", "2a", 0, 0, 0], ["Te", "2b", 0, 0, 0.5], ["O", "4e", 0, 0, 0.2762], ["O", "8h", 0.2017, 0.3025, 0]], "relaxed_in": "r²SCAN", "starting_structure": "a measured one from the Crystallography Open Database"}, "ground_state": {"method": "r²SCAN", "program": "dft", "energy_above_hull_meV_per_atom": 0, "magnetic_order": "antiferromagnetic"}, "notes_on_the_results": {"notes": ["By the unsettled areas, the line of largest area, at 579 cm⁻¹ and of symmetry Ag, has an efficiency of 30816 × 10⁻⁹ per cm and steradian, and 48% of the area of all the lines. Together, they have 63670 × 10⁻⁹ per cm and steradian.", "In the vibration at 579 cm⁻¹, with the largest move of an atom taken as 0.1 Å, the first-order changes of length include −0.03 to +0.10 Å for Te–O (1.92 to 1.94 Å long, and changing most at 1.92) and +0.03 Å for Cu–O (1.97 Å long).", "For the three strongest lines by the unsettled areas, the sites with at least 15% of the kinetic energy are: O1 (80%) and O2 (20%) in the Ag line at 579 cm⁻¹; O2 (100%) in the Ag line at 229 cm⁻¹; O2 (80%) and O1 (20%) in the Ag line at 711 cm⁻¹. An element's sites are numbered in the structure's order.", "With a least direct gap of only 0.63 eV in PBEsol, the Raman strengths are rough, and in our test a gap of 1.2 eV gave ZnO the wrong strongest line. They grow fast as a gap narrows, so any error in the gap shows in them, and a laser of 2.33 eV that is near the real gap, or above it, gives other strengths, by resonance.", "A separate calculation of its harmonic spectrum, by frozen waves, found no imaginary mode at its own wavevectors.", "The remaining notes are on the crystal's structure and ground state.", "Without a U, the gap in r²SCAN of a compound with moments on an open d shell can be several times too narrow."]}, "run_times": {"this_property": ["r²SCAN finite-difference Γ-point phonons with their ground state (20 atoms, 96 k-points, spin-polarised): 21 min on 16 vCPUs (AMD EPYC).", "PBEsol single point (20 atoms, 36 k-points, spin-polarised): 12 s on 4 vCPUs (AMD EPYC).", "PBEsol single point (20 atoms, 150 k-points, spin-polarised): 10 s on 16 vCPUs (AMD EPYC).", "PBEsol DFPT Raman tensors and χ⁽²⁾ with their ground state (20 atoms, 48 k-points, 384-point k-mesh for the field's response in a reduced basis, spin-polarised): 85 min on 16 vCPUs (AMD EPYC).", "PBEsol single point with band energies, 3 runs (20 atoms, 150 k-points, spin-polarised): from 18 s (bands at 30 k-points) to 22 s (bands at 162 k-points) on 16 vCPUs (AMD EPYC), summing to 58 s.", "Together these used 29 vCPU-hours."]}}